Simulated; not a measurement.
{"formula": "SrPdGaAl", "space_group": "R3m", "property": "relaxed structure and formation energy", "method": {"name": "r²SCAN", "program": "dft", "known_error": "On alloys and other crystals with few anions or none in our tests, it missed measured formation enthalpies by 0.05 eV per atom and volumes by 1.5% on average. Its competing phases and elements may have used any of our builds. Put on one zero, their energies agreed within 0.13 meV per atom in nine of ten, but about one magnetic run in fifty ended in another state."}, "notes": ["A learned potential took the relaxation's first steps, and DFT finished it. No distortion of lower symmetry was looked for, except any that an order of spins or orbitals brings, so the crystal may be unstable against one.", "The hull is built from a list of measured and predicted phases of these elements, in the same method. Most of those were relaxed by a learned potential and then loosely by DFT, which in a few left the potential's cell as it was.", "In our tests the cohesive energies of 22 transition metals missed by 0.4 eV per atom on average, and a compound carries its elements' errors in proportion.", "The states at the Fermi level are averaged over about 0.1 eV.", "Our list of phases has no other structure of this formula, so none was compared.", "r²SCAN can give a metal moments that are too large, or that the real one lacks, and can choose the wrong order."], "structure": {"cell": {"a": 4.318, "c": 17.107}, "sites": [["Sr", "3a", 0, 0, 0], ["Pd", "3a", 0, 0, 0.496], ["Ga", "3a", 0, 0, 0.2015], ["Al", "3a", 0, 0, 0.8025]], "relaxed_in": "r²SCAN", "before_relaxation": {"source": "a calculated one from the Alexandria database", "space_group": "R3m", "cell": {"a": 4.368, "c": 16.97}, "sites": [["Sr", "3a", 0, 0, 0], ["Pd", "3a", 0, 0, 0.4931], ["Ga", "3a", 0, 0, 0.2015], ["Al", "3a", 0, 0, 0.8022]]}}, "values": {"formation_energy_eV_per_atom": -0.615, "energy_above_hull_meV_per_atom": 100, "cohesive_energy_eV_per_atom": 3.7, "band_gap_eV": 0.0, "states_at_fermi_level_per_eV_per_atom": 0.52, "unenhanced_sommerfeld_coefficient_mJ_per_K2_per_mol_of_atoms": 1.24, "density_g_per_cm3": 5.24, "volume_Å3_per_atom": 23.02, "magnetic_order": "ferromagnetic", "kind_of_order_is_decided_in_this_method": true, "net_moment_μB_per_formula_unit": 0.66, "dimensions_of_bonding": 3, "is_polar": true, "nearest_neighbours_Å": {"Pd–Al": 2.54, "Pd–Ga": 2.58, "Sr–Ga": 3.36}, "neighbours": {"Sr": "4 Ga (3 at 3.36 and 1 at 3.45 Å), 4 Al (1 at 3.38 and 3 at 3.41 Å) and 6 Pd (3 at 3.74 and 3 at 3.84 Å)", "Pd": "3 Al at 2.54 Å, 3 Ga at 2.58 Å and 6 Sr (3 at 3.74 and 3 at 3.84 Å)", "Ga": "3 Pd at 2.58 Å, 3 Al at 2.73 Å and 4 Sr (3 at 3.36 and 1 at 3.45 Å)", "Al": "3 Pd at 2.54 Å, 3 Ga at 2.73 Å and 4 Sr (1 at 3.38 and 3 at 3.41 Å)"}, "lowest_mixture_of_other_formulas": [{"formula": "Sr2Pd4Al5", "space_group": "Pnma", "share_of_atoms": 0.393, "formation_energy_eV_per_atom": -0.77, "structure_is_from": "the Materials Project"}, {"formula": "SrGa2", "space_group": "P6/mmm", "share_of_atoms": 0.333, "formation_energy_eV_per_atom": -0.602, "structure_is_from": "the Materials Project"}, {"formula": "SrPd3Al2", "space_group": "P6/mmm", "share_of_atoms": 0.214, "formation_energy_eV_per_atom": -0.858, "structure_is_by_analogy": true}, {"formula": "Sr8Ga7", "space_group": "P2_13", "share_of_atoms": 0.059, "formation_energy_eV_per_atom": -0.481, "structure_is_from": "the Materials Project"}], "energy_above_that_mixture_meV_per_atom": 100}, "notes_on_the_results": {"notes": ["The formation energy is relative to fcc Sr (ferromagnetic in r²SCAN, unlike the real metal; the moments lower that metal by about 8 meV per Sr atom), fcc Pd (ferromagnetic in r²SCAN, unlike the real metal; the moments lower that metal by about 10 meV per Pd atom), α-Ga and fcc Al."]}, "run_times": {"relaxation_and_ground_state": ["The learned potential PET-MAD, first guess at the structure, which DFT may not use (4 atoms): 10 s on 4 vCPUs (AMD EPYC).", "r²SCAN single point, 9 runs: from 5 s (4 atoms, 108 k-points, spin-polarised) to 26 s (8 atoms, 160 k-points, spin-polarised, light settings) on 4 vCPUs, summing to 1.8 min.", "r²SCAN relaxation, 3 runs (4 atoms): from 11 s (500 k-points, spin-polarised, 5 steps) to 34 s (2,560 k-points, spin-polarised, 5 steps) on 16 vCPUs (Intel Xeon), summing to 60 s.", "r²SCAN relaxation (4 atoms, 500 k-points, 4 steps): 17 s on 4 vCPUs (Intel Xeon).", "r²SCAN single point with band energies (4 atoms, 2,560 k-points, bands at 264 k-points, spin-polarised): 29 s on 16 vCPUs (Intel Xeon).", "Together these used 33 vCPU-minutes."]}}